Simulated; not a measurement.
{"formula": "CuSCN", "space_group": "Pbca", "property": "formation and cohesive energy", "units": {"formation energy": "eV per atom", "cohesive energy": "eV per atom"}, "notes": ["These energies are for 0 K, without zero-point motion, and without spin–orbit coupling unless their method names it.", "The starting structure is a calculated one from the Materials Project, with 32 atoms in the primitive cell.", "A method without structure_from relaxed the crystal itself. Its time sums all of its runs on this crystal, with any search of magnetic orders. A method with structure_from starts from that ground state, whose runs its time leaves out, and so does one with relaxed_again_from, which then relaxes the crystal by its own method. Runs on elements and free atoms, which many crystals share, are mostly left out too. Machines differ, so like runs' times can differ severalfold. K-points are counted before symmetry."], "calculated": {"the local density approximation": [{"method": "LDA", "program": "our DFT code", "notes": ["Its PAW files were made for PBE, and in tests two programs' LDA formation energies typically differed by 0.01 eV per atom, and by 0.02 in oxides."], "values": {"formation energy": 0.13}, "vCPU_hours": 0.3, "longest_run": "Our DFT code, LDA single point (32 atoms, 90 k-points): 37 s on 4 vCPUs (AMD EPYC)"}], "GGAs": [{"method": "BLYP", "program": "our DFT code", "values": {"formation energy": 0.129}, "vCPU_hours": 0.24, "longest_run": "Our DFT code, BLYP single point (32 atoms, 24 k-points, spin-polarised): 36 s on 4 vCPUs (AMD EPYC)"}, {"method": "PBE", "program": "VASP 6.6.1", "values": {"formation energy": 0.179}}, {"method": "PBE", "program": "our DFT code", "values": {"formation energy": 0.183}, "vCPU_hours": 0.24, "longest_run": "Our DFT code, PBE single point (32 atoms, 90 k-points): 38 s on 4 vCPUs (AMD EPYC)"}, {"method": "PBEsol", "program": "our DFT code", "values": {"formation energy": 0.182}, "vCPU_hours": 0.27, "longest_run": "Our DFT code, PBEsol single point (32 atoms, 72 k-points): 40 s on 4 vCPUs (AMD EPYC)"}, {"method": "PBEsol", "program": "VASP 6.6.1", "values": {"formation energy": 0.177}}, {"method": "revPBE", "program": "our DFT code", "values": {"formation energy": 0.223}, "vCPU_hours": 0.25, "longest_run": "Our DFT code, revPBE single point (32 atoms, 24 k-points, spin-polarised): 36 s on 4 vCPUs (AMD EPYC)"}, {"method": "RPBE", "program": "our DFT code", "values": {"formation energy": 0.215}, "vCPU_hours": 0.24, "longest_run": "Our DFT code, RPBE single point (32 atoms, 72 k-points): 37 s on 4 vCPUs (AMD EPYC)"}], "GGAs with dispersion forces": [{"method": "BEEF-vdW", "program": "VASP 6.6.1", "values": {"formation energy": 0.163}}, {"method": "optB86b-vdW", "program": "VASP 6.6.1", "values": {"formation energy": 0.16}}, {"method": "optB88-vdW", "program": "VASP 6.6.1", "values": {"formation energy": 0.13}}, {"method": "PBE+D3", "program": "our DFT code", "values": {"formation energy": 0.209}, "vCPU_hours": 0.26, "longest_run": "Our DFT code, PBE+D3 single point (32 atoms, 72 k-points): 39 s on 4 vCPUs (AMD EPYC)"}, {"method": "rev-vdW-DF2", "program": "VASP 6.6.1", "values": {"formation energy": 0.158}}, {"method": "revPBE+D3", "program": "our DFT code", "values": {"formation energy": 0.269}, "vCPU_hours": 0.3, "longest_run": "Our DFT code, revPBE+D3 single point with band energies (32 atoms, 24 k-points, bands at 18 k-points): 39 s on 4 vCPUs (AMD EPYC)"}, {"method": "rVV10", "program": "VASP 6.6.1", "values": {"formation energy": 0.14}}, {"method": "vdW-DF-cx", "program": "VASP 6.6.1", "values": {"formation energy": 0.183}}, {"method": "vdW-DF2", "program": "VASP 6.6.1", "values": {"formation energy": 0.069}}, {"method": "vdW-DF3-opt2", "program": "VASP 6.6.1", "values": {"formation energy": 0.152}}], "meta-GGAs": [{"method": "LAK", "program": "VASP 6.6.1", "values": {"formation energy": 0.083}}, {"method": "MS2", "program": "VASP 6.6.1", "values": {"formation energy": 0.281}}, {"method": "OFR2", "program": "VASP 6.6.1", "notes": ["In our tests this functional took one or more elements, which it isn't run on, to energies that seem too low by over 0.1 eV per atom. A compound could do the same."], "values": {"formation energy": 0.176}}, {"method": "revTPSS", "program": "VASP 6.6.1", "notes": ["In our tests this functional took one or more elements, which it isn't run on, to energies that seem too low by over 0.1 eV per atom. A compound could do the same."], "values": {"formation energy": 0.278}}, {"method": "r²SCAN", "program": "our DFT code", "values": {"formation energy": 0.14, "cohesive energy": 4.67}, "vCPU_hours": 0.29, "longest_run": "Our DFT code, r²SCAN single point with band energies (32 atoms, 24 k-points, bands at 45 k-points): 14 s on 16 vCPUs (AMD EPYC)"}, {"method": "r²SCAN", "program": "VASP 6.6.1", "values": {"formation energy": 0.136, "cohesive energy": 4.67}}, {"method": "r²SCAN", "program": "ABINIT 10.8.3", "notes": ["With this program's PAW files, the formation energies of some oxides, nitrides and fluorides lay 0.04 to 0.07 eV per atom from another program's in tests."], "values": {"formation energy": 0.135}}, {"method": "r²SCAN+D3", "program": "our DFT code", "values": {"formation energy": 0.154}, "vCPU_hours": 0.27, "longest_run": "Our DFT code, r²SCAN+D3 single point with band energies (32 atoms, 24 k-points, bands at 15 k-points): 13 s on 16 vCPUs (AMD EPYC)"}, {"method": "r²SCAN+D4", "program": "our DFT code", "values": {"formation energy": 0.142}, "vCPU_hours": 0.31, "longest_run": "Our DFT code, r²SCAN+D4 single point with band energies (32 atoms, 24 k-points, bands at 45 k-points): 19 s on 16 vCPUs (AMD EPYC)"}, {"method": "r²SCAN+rVV10", "program": "our DFT code", "values": {"formation energy": 0.143, "cohesive energy": 4.78}, "vCPU_hours": 0.26, "longest_run": "Our DFT code, r²SCAN+rVV10 single point with band energies (32 atoms, 24 k-points, bands at 15 k-points): 12 s on 16 vCPUs (AMD EPYC)"}, {"method": "r²SCAN-L", "program": "VASP 6.6.1", "notes": ["In our tests this functional took one or more elements, which it isn't run on, to energies that seem too low by over 0.1 eV per atom. A compound could do the same."], "values": {"formation energy": 0.14}}, {"method": "SCAN", "program": "VASP 6.6.1", "values": {"formation energy": 0.149}}], "hybrid functionals": [{"method": "B3LYP", "program": "our DFT code", "values": {"formation energy": 0.078}, "vCPU_hours": 0.95, "longest_run": "Our DFT code, B3LYP relaxation (32 atoms, 12 k-points, 7 steps): 2.0 min on 16 vCPUs (AMD EPYC)"}, {"method": "HSE06", "program": "our DFT code", "values": {"formation energy": 0.135}, "vCPU_hours": 0.78, "longest_run": "Our DFT code, HSE06 relaxation (32 atoms, 12 k-points, 6 steps): 84 s on 16 vCPUs (AMD EPYC)"}, {"method": "HSE06+D3", "program": "our DFT code", "values": {"formation energy": 0.188}, "vCPU_hours": 1.2, "longest_run": "Our DFT code, HSE06+D3 relaxation (32 atoms, 18 k-points, 6 steps): 78 s on 16 vCPUs (AMD EPYC)"}, {"method": "HSEsol", "program": "our DFT code", "values": {"formation energy": 0.135}, "vCPU_hours": 2.5, "longest_run": "Our DFT code, HSEsol relaxation (32 atoms, 12 k-points, 5 steps): 5.0 min on 16 vCPUs (AMD EPYC)"}, {"method": "PBE0", "program": "our DFT code", "values": {"formation energy": 0.131}, "vCPU_hours": 1.2, "longest_run": "Our DFT code, PBE0 single point with band energies (32 atoms, 18 k-points, bands at 1 k-point): 1.7 min on 16 vCPUs (AMD EPYC)"}, {"method": "r²SCAN0", "program": "our DFT code", "values": {"formation energy": 0.091}, "vCPU_hours": 1.4, "longest_run": "Our DFT code, r²SCAN0 relaxation (32 atoms, 12 k-points, 6 steps): 1.9 min on 16 vCPUs (AMD EPYC)"}, {"method": "r²SCANh", "program": "our DFT code", "values": {"formation energy": 0.121}, "vCPU_hours": 0.87, "longest_run": "Our DFT code, r²SCANh relaxation (32 atoms, 12 k-points, 5 steps): 69 s on 16 vCPUs (AMD EPYC)"}]}, "without_a_value": [{"methods": ["AM05 in VASP"], "why": "It ran, and gave no value of this that we count. Its report says: Elemental C couldn't be calculated in AM05, so there is no formation energy."}]}